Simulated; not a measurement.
{"formula": "Na2CdGe2S6", "space_group": "Cc", "property": "the gap and the moments in a hybrid functional", "method": {"name": "a hybrid functional, starting from the crystal as relaxed in r²SCAN", "program": "dft", "settings": {"hybrid": "PBE0"}, "run_in": "PBE0", "as_run": ["The DFT code calculated the crystal as relaxed in r²SCAN, with no atom moved, in PBE0, which has 25% exact exchange at every range, with the rest of exchange and correlation from PBE."], "in_general": "Bands and any moments are made self-consistent in the hybrid from the ground state's magnetic order, with atoms held and without spin–orbit coupling. The less a crystal screens, the more exact exchange it needs. In our tests against 125 nonmagnetic solids' measured gaps, HSE06 was mostly nearer where PBE0 gave under 5 eV, which averaged 0.5 too wide. PBE0 was nearer above. Beyond 6.5 eV both fell short. The DFT code gives the levels and the moments, and our own scripts find the band edges among them."}, "notes": ["The DFT code calculated the crystal as relaxed in r²SCAN, with no atom moved, in PBE0, which has 25% exact exchange at every range, with the rest of exchange and correlation from PBE."], "structure": {"cell": {"a": 7.338, "b": 12.692, "c": 11.657, "beta": 98.74}, "sites": [["Na", "4a", 0, 0.0091, 0], ["Na", "4a", 0.109, 0.3001, 0.6366], ["Cd", "4a", 0.1693, 0.2503, 0.2895], ["Ge", "4a", 0.0419, 0.6385, 0.512], ["Ge", "4a", 0.3565, 0.0234, 0.7637], ["S", "4a", 0.0962, 0.0553, 0.2746], ["S", "4a", 0.1125, 0.4327, 0.8468], ["S", "4a", 0.304, 0.3417, 0.1265], ["S", "4a", 0.3497, 0.1864, 0.8159], ["S", "4a", 0.3707, 0.2804, 0.485], ["S", "4a", 0.3908, -0.0012, 0.575]], "relaxed_in": "r²SCAN", "starting_structure": "a measured one from the Crystallography Open Database"}, "values": {"band_gap_by_PBE0_in_eV": 4.12}, "notes_on_the_results": {"notes": ["Band gap (PBE0): 4.12 eV, direct, at Γ. r²SCAN's own gap is 2.80 eV, and direct."]}, "run_times": {"this_calculation": ["PBE0 single point with band energies (22 atoms, 18 k-points, bands at 5 k-points): 2.0 min on 16 vCPUs (Intel Xeon)."]}}